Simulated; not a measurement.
{"kind": "the pinning of a ferroelectric domain wall by a point defect", "material": "LiNbO₃", "phase": "the lithium niobate structure (R3c, on hexagonal axes), whose non-polar parent is R-3c", "condition": "on its own relaxed lattice", "wall": "180° wall on (11-20), the Y wall", "defect": "a vacancy of Li, with a charge of −1", "site": "at (0.25, 0.25, 0.25) of the non-polar parent's rhombohedral cell", "method": "Plane-wave PAW DFT at 0 K, with no applied field and no zero-point energy, in our DFT code, whose builds are named with the runs below. The main method is r²SCAN+rVV10, on whose forces the structures were relaxed. The periodic cell has 220 sites and two walls, and is 28 Å long. Its vectors are held at the clean cell's, midway through a step. The defect repeats every 8.9 Å along the wall, one to 82 Å², and every energy is for that area. A uniform background balances its charge, with no correction. Its images make a charged sheet, whose field can attract a wall that is more polarisable than a domain. One wall was put at 4 places, 2.6 Å apart. At each, the defect began on its own site, wherever the switching had carried that, and its diffusion wasn't searched. Deep in a domain the defect lies 9.0 Å or more from either wall. Each time DFT relaxed it, the learned potential PET-MAD then relaxed 11 shaken copies, and DFT tried the lowest other forms that it found, and those from the wall's other places, if any. Switching carries the defect along, and a wall that leaves it behind wasn't calculated. A wall's stated distance leaves out any slide or lean of under a fifth of a step. At its lowest place, the host's moves and any empty site count from a clean cell whose wall lies only about there, which can shift them by 0.1 Å or more. A climbing elastic band joins each place to the next. It began on the clean wall's path, and on another too where PET-MAD found a lower one from other orders of the moving rows. The values in r²SCAN, PBEsol, LDA and HSE06 are single points on the main method's structures, stretched to each one's own lattice, which tend to agree better than separate relaxations would. A step has separate humps for Li's and Nb's crossings, and the LDA's higher one can differ from the main method's, so no barrier is given in the LDA, and its energies at the bands' tops may lie under its own tops. VASP 6.6.1 repeated the main method's points, with its own PAW potentials at 600 eV. Our DFT code's energies are on a shifted 2×2×1 k-mesh, at a cutoff of 540 eV (510 in HSE06). Its search for lower electronic states was on for each of those points, which were closed shells, without spin.", "numerical_checks": "For 55 cases in AlN, GaN and ZnO, a cell of 1.5 or 2 times the area, with longer columns, changed 54 bindings by 0.012 eV on average (7% of their mean size, and 0.15 eV at most, though some under 0.04 eV rose by half or more), and one by 0.22 eV, or 46% (GaN's N vacancy with a charge of +3, which took another form in the wider cell). But the barrier through the defect, less the clean wall's, fell in 46 of the 47 that have one, on average by about 100% of its mean size, and in nine enough to change its sign. For three defects in PbTiO₃, at 2.25 times the area, those two changes were 27% and 87%. For six at HfO₂'s Pbca wall, at twice the area, they were 7% and 104%, and for a charged vacancy the second changed sign. At another of HfO₂'s (010) walls three bindings fell by 8 to 38%, most for a charged vacancy that had held the wall partway through a step. So barriers, and such bindings, hold only for the cell that is named. Other walls of fluorites, and the niobates, hadn't been compared so. In 16 cases VASP's bindings on the same structures differed by 4% on average. Three times as many shaken copies changed none of 15 defects in AlN, HfO₂ and PbTiO₃ by over 1 meV, but shakes can miss a lower form altogether. Only fluorites can have had such starts, and the method says if they did. ", "series": ["The 180° wall on (11-20), the Y wall, in LiNbO₃, on its own relaxed lattice, with a defect at (0.25, 0.25, 0.25) of the non-polar parent's rhombohedral cell, in a supercell of 220 sites, changing the defect"], "lab_check": "No measured barrier or binding energy was found, nor any directly measured wall energy, so those are unchecked. The main method met all three marks on walls' structure, which were set beforehand. Across LiNbO₃'s Y wall Nb's shift changes by 55.5 pm, against an imaged 55 (1% more), and goes from −90% to +90% in 4.8 Å, against 2.6 to 5.2 (arXiv:1807.06525). The Y wall is 11% lower than the X wall, and is the one that real domains favour (as quoted in arXiv:1611.02059).", "frame": "The wall lies in the xy plane, with the domain A above it and B below, and a step moves it upwards, so that B grows. From the non-polar parent, A's cations are shifted against its anions towards +x, and B's towards −x, and at a 90° wall both towards +z as well. A row is a line of atoms along x.", "meanings": "The binding energy is how far the lowest of the wall's places lies below the defect deep in the domain that it prefers. It's about zero or negative for a defect that repels the wall. The highest climb is the largest rise from any place to a later one as the wall passes, where steps beyond those calculated are taken to have the clean barrier.", "binding_energy_eV": {"r²SCAN+rVV10": 0.107, "r²SCAN": 0.103, "PBEsol": 0.091, "LDA": 0.085, "HSE06": 0.096, "r²SCAN+rVV10 in VASP": 0.106}, "energy_deep_in_B_less_that_deep_in_A_eV": {"r²SCAN+rVV10": 0.001, "r²SCAN": 0.002, "PBEsol": 0.004, "LDA": 0.004, "HSE06": 0.003, "r²SCAN+rVV10 in VASP": -0.001}, "clean_wall's_barrier_eV": {"r²SCAN+rVV10": 0.212, "r²SCAN": 0.214, "PBEsol": 0.172, "r²SCAN+rVV10 in VASP": 0.216}, "barrier_of_the_step_through_the_defect_upwards_and_downwards_eV": {"r²SCAN+rVV10": [0.163, 0.112], "r²SCAN": [0.155, 0.099], "PBEsol": [0.137, 0.087], "HSE06": [0.143, 0.082], "r²SCAN+rVV10 in VASP": [0.172, 0.122]}, "highest_climb_to_pass_the_defect_upwards_and_downwards_eV": {"r²SCAN+rVV10": [0.32, 0.319], "r²SCAN": [0.319, 0.317], "PBEsol": [0.267, 0.263], "HSE06": [0.318, 0.315], "r²SCAN+rVV10 in VASP": [0.322, 0.323]}, "as_the_wall_passes": {"states": ["defect deep in A", "wall 3.9 Å below the defect", "top of band 1", "wall 1.3 Å below the defect", "top of band 2", "wall 1.3 Å above the defect", "top of band 3", "wall 3.8 Å above the defect", "defect deep in B"], "energies_eV": {"r²SCAN+rVV10": [0.0, -0.002, 0.149, -0.107, 0.056, -0.055, 0.176, -0.046, 0.001], "r²SCAN": [0.0, -0.001, 0.138, -0.103, 0.051, -0.048, 0.18, -0.046, 0.002], "PBEsol": [0.0, -0.001, 0.124, -0.091, 0.045, -0.042, 0.149, -0.038, 0.004], "LDA": [0.0, 0.0, 0.142, -0.085, 0.063, -0.035, 0.13, -0.038, 0.004], "HSE06": [0.0, 0.001, 0.123, -0.096, 0.047, -0.036, 0.192, -0.043, 0.003], "r²SCAN+rVV10 in VASP": [0.0, -0.001, 0.161, -0.107, 0.065, -0.057, 0.182, -0.044, -0.001]}}, "in_r²SCAN+rVV10": {"clean_wall_energy_mJ_per_m2": 174, "single_domain": {"lattice_Å": {"a": 5.117, "c": 13.838}, "change_of_polarisation_as_the_wall_passes_by_Berry_phases_µC_per_cm2": 165.4}, "deep_in_A": {"a vacancy of Li": {"distances_of_the_nearest_counter_ions_from_the_empty_site_Å": [2.1, 2.13, 2.13, 2.33, 2.35, 2.35]}, "furthest_move_of_a_host_atom": "O, by 0.12 Å"}, "deep_in_B": {"a vacancy of Li": {"distances_of_the_nearest_counter_ions_from_the_empty_site_Å": [2.1, 2.12, 2.13, 2.33, 2.35, 2.35]}, "furthest_move_of_a_host_atom": "O, by 0.12 Å"}, "at_the_lowest_of_the_wall's_places": {"a vacancy of Li": {"distances_of_the_nearest_counter_ions_from_the_empty_site_Å": [2.06, 2.1, 2.12, 2.29, 2.38, 2.49]}, "furthest_move_of_a_host_atom": "O, by 0.12 Å"}}, "from_the_last_filled_level_to_the_first_empty_one_on_the_k-mesh_deep_in_A_deep_in_B_and_at_the_lowest_place_eV": {"r²SCAN+rVV10": [3.58, 3.58, 3.53], "HSE06": [4.57, 4.57, 4.53], "with_the_walls_and_no_defect": {"r²SCAN+rVV10": 3.61, "HSE06": 4.6}}, "structure_in_r²SCAN+rVV10": {"about": "The atoms within 3.9 Å of the defect at the lowest of the wall's places, in Å from it.", "atoms": ["O -0.667 -1.722 0.903", "O -0.461 -0.055 -2.043", "O -0.720 1.704 1.029", "O 1.681 0.155 1.540", "O 1.731 -1.457 -0.754", "O 1.810 1.344 -1.066", "Nb 0.683 -2.833 -0.076", "Nb 0.478 1.447 -2.525", "Nb 0.713 1.491 2.452", "Nb 2.963 0.056 -0.021", "Li 1.156 -1.449 -2.662", "O -0.693 0.084 3.182", "O -0.564 -2.761 -1.638", "Nb -1.592 -1.411 2.497", "O -2.861 -1.342 -0.989", "O -0.580 2.812 -1.662", "Nb -1.599 2.997 -0.018", "O -2.963 1.522 -0.699", "O -3.002 -0.187 1.609", "Nb -1.823 -1.503 -2.624", "Li -2.302 1.498 2.481", "Li 2.334 -1.484 2.506", "Li -2.264 -2.981 -0.018", "Li 2.362 2.969 -0.026", "O 1.620 -3.141 1.590", "O 1.635 3.005 1.840"]}, "run_times": ["r²SCAN+rVV10 relaxation of the unit cell in our DFT code, with starts or steps proposed by the learned potential PET-MAD, and its Berry phases (10 atoms): 77 s on 8 vCPUs (AMD EPYC).", "r²SCAN+rVV10 relaxations and elastic bands of a clean wall in our DFT code, with starts or steps proposed by the learned potential PET-MAD (110 atoms): 1,343 s on 8 vCPUs (AMD EPYC).", "r²SCAN+rVV10 single points in our DFT code, with a search for lower electronic states, 3 runs (110 to 220 atoms): 279 to 1,787 s each on 16 vCPUs (AMD EPYC).", "r²SCAN+rVV10 relaxations and elastic bands of the clean wall in the defect's cell, in our DFT code, with starts or steps proposed by the learned potential PET-MAD (220 atoms): 1,283 s on 32 vCPUs (AMD EPYC).", "r²SCAN+rVV10 relaxations of the defect with the wall at one place, in our DFT code, with starts or steps proposed by the learned potential PET-MAD, 6 runs (219 atoms): 218 to 320 s each on 16 vCPUs (AMD EPYC).", "r²SCAN+rVV10 relaxations in our DFT code, where the defect's forms at the wall's places differed, from each other's: 5 s on 16 vCPUs (AMD EPYC).", "r²SCAN+rVV10 elastic bands of one step of the wall, in our DFT code, with starts or steps proposed by the learned potential PET-MAD, 3 runs (219 atoms): 1,117 to 3,499 s each on 16 vCPUs (AMD EPYC).", "r²SCAN relaxation of the unit cell in our DFT code, with starts or steps proposed by the learned potential PET-MAD, and its Berry phases (10 atoms): 94 s on 8 vCPUs (AMD EPYC).", "r²SCAN single points in our DFT code, with a search for lower electronic states, 2 runs (219 to 220 atoms): 487 to 1,930 s each on 16 vCPUs (AMD EPYC, Intel Xeon).", "PBEsol relaxation of the unit cell in our DFT code, with starts or steps proposed by the learned potential PET-MAD, and its Berry phases (10 atoms): 50 s on 8 vCPUs (AMD EPYC).", "PBEsol single points in our DFT code, with a search for lower electronic states, 2 runs (219 to 220 atoms): 149 to 298 s each on 16 vCPUs (AMD EPYC).", "LDA relaxation of the unit cell in our DFT code, with starts or steps proposed by the learned potential PET-MAD, and its Berry phases (10 atoms): 43 s on 8 vCPUs (AMD EPYC).", "LDA single points in our DFT code, with a search for lower electronic states, 2 runs (219 to 220 atoms): 140 to 316 s each on 16 vCPUs (AMD EPYC).", "HSE06 relaxation of the unit cell in our DFT code, with starts or steps proposed by the learned potential PET-MAD (10 atoms): 138 s on 8 vCPUs (AMD EPYC).", "HSE06 single points in our DFT code, with a search for lower electronic states, 2 runs (219 to 220 atoms): 99 to 142 s each on one H200."]}